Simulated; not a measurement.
{"formula": "SrGeO3", "space_group": "P2_12_12_1", "property": "electronic permittivity and Born charges", "method": {"name": "HSE06 perturbation theory, with the ions held, on the structure from r²SCAN", "program": "dft", "known_error": "In our tests of HSE06 on 19 crystals without moments, the electronic permittivity was typically 2% from the measured one, and at worst 35% too low."}, "notes": ["The indices and the reflectance, at normal incidence, hold well below the gap and above the vibrations, and the polarisability is by Clausius and Mossotti's relation. A single permittivity is a mean over directions, and the single index and the reflectance follow from the mean electronic permittivity. The principal indices are listed lowest first, and the birefringence is their spread.", "Tensors have x along a and y in the plane of a and b, and a Born tensor is that of the atom at its site's listed position, with a row for each direction of the field. An element's sites are numbered in the structure's order.", "The structure's stability wasn't tested in HSE06.", "The remaining notes are on the crystal's structure and ground state.", "The gap in r²SCAN is typically 20 to 30% too narrow, by our tests."], "caution": "The crystal's structure or ground state is in some doubt; see the notes after the results.", "structure": {"cell": {"a": 4.379, "b": 5.532, "c": 12.379}, "sites": [["Sr", "4a", 0.2186, 0.1742, 0.3635], ["Ge", "4a", 0.1769, 0.8152, 0.5806], ["O", "4a", 0.2292, 0.2841, 0.9453], ["O", "4a", 0.2308, 0.1236, 0.585], ["O", "4a", 0.2523, 0.3805, 0.1855]], "relaxed_in": "r²SCAN", "starting_structure": "a guess, made by putting other elements into another crystal's structure, and relaxing or resizing it with learned potentials"}, "values": {"electronic_permittivity": 2.93, "refractive_index": 1.71, "principal_refractive_indices": [1.705, 1.714, 1.717], "birefringence": 0.012, "reflectance_below_the_gap": 0.069, "electronic_polarisability_Å3_per_formula_unit": 7.01, "electronic_permittivity_tensor": [[2.95, 0, 0], [0, 2.94, 0], [0, 0, 2.91]], "born_charges_e": [{"site": "Sr", "mean": 2.48, "tensor": [[2.52, 0.02, 0.01], [0.01, 2.45, -0.03], [-0.03, -0.21, 2.47]]}, {"site": "Ge", "mean": 3.09, "tensor": [[3.45, -0.01, -0.17], [0.14, 2.9, 0.01], [0.28, -0.09, 2.93]]}, {"site": "O1", "mean": -1.93, "tensor": [[-2.57, 0.22, -0.5], [0.2, -1.46, 0.26], [-0.33, 0.13, -1.76]]}, {"site": "O2", "mean": -1.83, "tensor": [[-1.81, -0.11, 0.02], [-0.12, -2.18, -0.03], [-0.06, -0.13, -1.49]]}, {"site": "O3", "mean": -1.82, "tensor": [[-1.59, 0.1, 0.06], [0.07, -1.72, -0.11], [0.14, -0.16, -2.14]]}]}, "ground_state": {"method": "r²SCAN", "program": "dft", "energy_above_hull_meV_per_atom": 38, "magnetic_order": "none"}, "notes_on_the_results": {"notes": ["The remaining notes are on the crystal's structure and ground state.", "The crystal lies 38 meV per atom above another structure of this formula, a measured one (COD 1530475) in space group P-1."]}, "run_times": {"this_property": ["HSE06 single point (20 atoms, 8 k-points): 34 s on 16 vCPUs (Intel Xeon).", "HSE06 DFPT permittivity and Born charges with their ground state (20 atoms, 8 k-points, further k-points of its own for the field's response): 54 s on 16 vCPUs (AMD EPYC).", "Together these used 23 vCPU-minutes."]}}